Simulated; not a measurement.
{"material": "amorphous SiO₂/largely crystalline HfO₂ with an oxide layer of 75% Sc and 25% Zr", "family": "dipole layers between amorphous silica and largely crystalline hafnia", "design": {"dopant": "Sc", "codopant": "Zr", "share": 25}, "added_cations_1e14_per_cm2": {"Sc": 5.44, "Zr": 1.81}, "method": "Learned potentials made this structure. NEP89 quenched the two films, and PET-MAD relaxed them, and then, with every mass set to 25 u, melted the middle of the stack at 5000 K, held it at 3200 K for 4.5 ps, cooled it to 1400 K in 9 ps and then to 100 K, and relaxed it. r²SCAN at 500 eV (PAW, Γ point, dipole correction) then relaxed it for up to 12 steps, towards 0.12 eV/Å. Atoms tagged 0 stayed where the potentials put them, and those tagged 2 moved as one body. The undoped stacks' and crystalline oxides' values were calculated beforehand in the DFT code, with the same PAW files. A threshold shift is the vacuum step of a blank, which is the same stack with a layer of HfO₂, less this stack's.", "check_against_measurements": "This method missed its check: for six elements, differences between mean shifts were 0.32 V off, where 0.25 was allowed and predicting no change gives 0.44. That supports a large change's direction, and not its size. The other quantities are unchecked. Measured with Sc alone, in other stacks: −0.05 V for a whole film of its oxide, with fixed charge taken out (Adachi et al., ECS Transactions 11(4), 157, 2007). No measured shift was compared for Zr.", "limits": "There is no silicon channel, gate metal or fixed charge, and the layer was put at the interface by hand. The potentials have no explicit long-range electrostatics. PET-MAD's energies favour large dipoles more than r²SCAN's do, so it probably exaggerates differences between layers. The slab's free faces can set its gap. The melt's height is fixed by an assumed volume for each oxide, which the added thickness mostly repeats.", "note": "This is one small glass. Its step scatters from glass to glass by 0.6 to 1.2 V, depending on the layer, so only the mean of many is a prediction. A state's shares are as the DFT code divides it among the atoms, and another division would give other shares.", "zero_of_the_shifts": "The blank only adds HfO₂ to HfO₂, which should shift nothing, yet its vacuum step lies 0.26 ± 0.05 V from that of the stack with no layer, for an unknown cause. So the zero of these shifts is unsure by about that much, and those from the blank were mostly more negative than the measured ones. This layer's mean shift is negative from the blank and positive from the stack with no layer, so the calculation doesn't show which way it moves a threshold.", "threshold_shift_of_all_cells_V": {"mean": -0.124, "standard_error": 0.065, "cells": 127, "mean_from_the_stack_with_no_layer": 0.14}, "r2SCAN": {"vacuum_step_hafnia_less_silica_eV": -0.902, "slab_gap_eV": 4.516, "highest_filled_state_shares": {"O": 0.95, "Si": 0.0, "Hf": 0.04, "Sc": 0.0, "Zr": 0.0}, "lowest_empty_state_shares": {"O": 0.38, "Si": 0.02, "Hf": 0.28, "Sc": 0.25, "Zr": 0.07}, "threshold_shift_V": -0.269, "largest_force_left_eV_per_angstrom": 0.298, "dopants": {"Sc": {"effective_coordination_number": 5.02, "oxygen_bond_angstrom": 2.08, "share_of_its_oxygens_on_Si": 0.23, "share_of_its_oxygens_on_Hf": 0.73}, "Zr": {"effective_coordination_number": 5.15, "oxygen_bond_angstrom": 2.062, "share_of_its_oxygens_on_Si": 0.09, "share_of_its_oxygens_on_Hf": 0.73}}, "Si_O_Si_bridges": 44, "oxygens_on_one_Si": 8, "O_O_bonds": 0}, "structure_from_the_learned_potentials": {"cell_angstrom": [10.5, 10.5, 29.0], "elements": "O O O O O Si Si O O O O O O O Si O O Si O O O Si Si Si Si O O Si O O O Si O Si O O O O O O O Si O O O Si O Si O O Si Si O O Si O Si O O Si Si O O O Si O Si O O Si O Si Hf Hf Hf Hf Hf O O O O Hf O O Hf O Hf Hf Hf O O O O Hf O Hf O O O O O O O O O O O O O O O Hf Hf O Hf O Hf O O O Hf O Hf O O O O Hf O Hf O Hf Hf Hf O O O O O O O O O Hf Sc O O Sc O O O Sc O Sc O Zr O O O O O Zr Sc O Sc", "tags": "111011110011111000011110100010110000011011011000010000010010110001100001212121212122212122111222111222212211211212212212111122111111212212212211111111111111111111111", "positions_angstrom": [[4.251, 5.701, 11.278], [2.461, 8.253, 10.806], [1.069, 2.066, 11.154], [6.349, 4.383, 5.881], [6.924, 8.98, 9.398], [2.699, 5.241, 11.625], [2.316, 3.477, 14.304], [2.105, 4.714, 10.223], [3.03, 7.819, 6.233], [0.044, 4.913, 8.612], [8.636, 1.569, 11.697], [6.87, 1.42, 17.723], [8.157, 9.21, 11.813], [6.554, 5.441, 11.939], [1.804, 8.036, 12.29], [4.617, 9.996, 6.402], [5.6, 1.878, 5.887], [1.66, 4.864, 8.668], [2.139, 3.711, 7.636], [1.867, 6.387, 12.368], [5.803, 7.991, 11.528], [6.996, 1.712, 11.504], [2.486, 9.185, 9.498], [7.954, 4.515, 6.145], [5.716, 6.446, 10.972], [3.749, 8.804, 8.582], [10.024, 2.492, 7.567], [2.183, 3.877, 6.015], [6.447, 2.606, 10.201], [4.959, 3.397, 7.961], [0.263, 8.567, 12.304], [9.989, 1.743, 10.747], [3.728, 3.622, 5.585], [8.817, 10.15, 6.281], [9.662, 0.844, 5.55], [1.021, 2.878, 5.419], [1.15, 9.013, 8.58], [8.831, 6.806, 12.256], [6.249, 6.475, 9.441], [2.187, 6.271, 8.073], [1.667, 1.993, 14.595], [2.65, 1.434, 11.007], [5.723, 0.973, 8.36], [9.653, 8.264, 9.964], [2.524, 0.212, 9.956], [6.803, 7.678, 8.432], [1.872, 5.429, 5.606], [10.202, 9.527, 9.064], [5.679, 7.827, 7.263], [0.163, 6.959, 15.698], [5.149, 3.364, 6.333], [10.038, 2.383, 5.939], [9.385, 9.998, 7.783], [8.171, 4.303, 7.761], [5.798, 0.552, 6.778], [3.842, 2.312, 10.167], [9.48, 3.697, 8.509], [8.848, 3.365, 5.399], [10.152, 0.332, 9.999], [4.233, 8.568, 7.068], [6.76, 9.248, 11.005], [9.404, 3.033, 9.948], [7.244, 10.468, 6.398], [8.555, 5.945, 5.629], [9.135, 7.288, 6.348], [2.958, 4.004, 12.743], [5.188, 2.302, 9.186], [8.223, 7.359, 7.707], [0.26, 7.228, 6.526], [1.817, 6.752, 6.561], [8.934, 8.699, 5.547], [9.372, 8.148, 11.58], [0.998, 1.417, 23.165], [4.94, 4.961, 16.121], [3.593, 3.168, 22.08], [0.087, 8.42, 19.511], [8.841, 6.668, 22.056], [6.474, 3.256, 19.382], [2.476, 4.916, 21.784], [6.582, 7.668, 14.746], [7.721, 4.918, 21.772], [5.331, 1.478, 19.381], [4.964, 3.172, 23.553], [7.406, 10.162, 23.59], [6.258, 1.416, 23.176], [9.117, 10.085, 19.881], [3.594, 6.669, 22.077], [10.27, 5.066, 15.918], [8.839, 10.167, 22.056], [2.15, 3.165, 23.601], [6.453, 10.17, 19.514], [8.616, 5.334, 14.89], [4.027, 6.689, 16.139], [6.258, 4.917, 23.173], [10.208, 3.167, 23.532], [1.002, 4.915, 23.167], [1.515, 10.222, 15.907], [9.509, 3.067, 16.282], [3.678, 3.634, 15.203], [5.003, 1.424, 21.594], [5.003, 8.418, 21.593], [7.407, 6.668, 23.587], [2.149, 6.668, 23.593], [6.593, 5.09, 17.379], [7.722, 8.417, 21.769], [10.25, 1.421, 21.575], [1.359, 1.624, 17.773], [9.324, 1.398, 18.113], [10.251, 8.421, 21.577], [9.301, 10.316, 16.209], [1.331, 5.007, 17.721], [6.26, 8.415, 23.171], [7.489, 6.272, 13.684], [7.406, 3.169, 23.589], [1.002, 8.418, 23.164], [3.832, 6.74, 19.834], [3.591, 10.171, 22.076], [4.962, 10.171, 23.548], [4.01, 8.548, 17.872], [2.148, 10.168, 23.597], [8.026, 10.219, 18.105], [9.102, 6.664, 19.908], [8.062, 3.103, 18.049], [3.905, 10.149, 19.928], [10.209, 6.669, 23.531], [4.962, 6.669, 23.553], [9.148, 5.096, 17.887], [5.244, 8.52, 19.481], [1.19, 6.649, 19.698], [2.67, 6.661, 18.172], [3.95, 3.14, 19.978], [0.056, 4.959, 19.452], [8.839, 3.168, 22.057], [0.179, 1.478, 19.567], [2.475, 1.42, 21.782], [10.25, 4.916, 21.579], [9.238, 8.318, 17.938], [2.477, 8.421, 21.783], [5.001, 4.922, 21.594], [1.175, 10.209, 19.568], [10.206, 10.173, 23.53], [7.722, 1.417, 21.778], [1.449, 8.336, 17.871], [7.829, 6.703, 18.231], [5.263, 4.001, 12.778], [6.682, 8.472, 17.566], [4.441, 10.008, 15.311], [5.269, 4.883, 19.535], [1.196, 3.247, 19.755], [6.254, 0.252, 11.28], [3.919, 1.458, 17.992], [2.841, 0.075, 14.24], [2.547, 8.78, 13.47], [2.688, 10.261, 18.123], [5.894, 4.971, 14.352], [0.138, 1.367, 16.176], [6.399, 6.73, 19.572], [9.132, 3.244, 19.818], [3.156, 1.048, 12.465], [6.354, 2.45, 12.776], [1.159, 4.507, 14.65], [5.211, 8.416, 15.99], [2.708, 3.156, 18.371], [3.917, 4.805, 17.954], [0.167, 8.733, 16.285]]}, "structure_after_r2SCAN": {"cell_angstrom": [10.5, 10.5, 29.0], "elements": "O O O O O Si Si O O O O O O O Si O O Si O O O Si Si Si Si O O Si O O O Si O Si O O O O O O O Si O O O Si O Si O O Si Si O O Si O Si O O Si Si O O O Si O Si O O Si O Si Hf Hf Hf Hf Hf O O O O Hf O O Hf O Hf Hf Hf O O O O Hf O Hf O O O O O O O O O O O O O O O Hf Hf O Hf O Hf O O O Hf O Hf O O O O Hf O Hf O Hf Hf Hf O O O O O O O O O Hf Sc O O Sc O O O Sc O Sc O Zr O O O O O Zr Sc O Sc", "tags": "111011110011111000011110100010110000011011011000010000010010110001100001212121212122212122111222111222212211211212212212111122111111212212212211111111111111111111111", "positions_angstrom": [[4.363, 5.698, 11.094], [2.557, 8.568, 10.868], [1.08, 2.104, 11.08], [6.349, 4.383, 5.881], [6.95, 8.966, 9.4], [2.841, 5.298, 11.538], [2.618, 3.736, 14.233], [2.131, 4.719, 10.213], [3.03, 7.819, 6.233], [0.044, 4.913, 8.612], [8.675, 1.523, 11.691], [7.414, 1.683, 17.386], [8.214, 9.103, 11.827], [6.725, 5.329, 11.679], [1.865, 8.129, 12.274], [4.617, 9.996, 6.402], [5.6, 1.878, 5.887], [1.66, 4.864, 8.668], [2.139, 3.711, 7.636], [2.066, 6.498, 12.238], [5.888, 7.901, 11.505], [7.038, 1.62, 11.528], [2.496, 9.304, 9.442], [7.954, 4.515, 6.145], [5.824, 6.394, 10.869], [3.749, 8.804, 8.582], [10.024, 2.492, 7.567], [2.183, 3.877, 6.015], [6.417, 2.582, 10.273], [4.959, 3.397, 7.961], [0.297, 8.552, 12.243], [10.002, 1.742, 10.723], [3.728, 3.622, 5.585], [8.817, 10.15, 6.281], [9.662, 0.844, 5.55], [1.021, 2.878, 5.419], [1.15, 9.013, 8.58], [8.996, 6.653, 12.012], [6.287, 6.434, 9.339], [2.187, 6.271, 8.073], [2.013, 2.235, 14.36], [2.639, 1.491, 10.828], [5.723, 0.973, 8.36], [9.658, 8.242, 9.895], [2.513, 0.391, 9.649], [6.803, 7.678, 8.432], [1.872, 5.429, 5.606], [10.202, 9.527, 9.064], [5.679, 7.827, 7.263], [-0.212, 7.241, 15.356], [5.149, 3.364, 6.333], [10.038, 2.383, 5.939], [9.385, 9.998, 7.783], [8.171, 4.303, 7.761], [5.798, 0.552, 6.778], [3.854, 2.418, 10.119], [9.48, 3.697, 8.509], [8.848, 3.365, 5.399], [10.172, 0.314, 10.015], [4.233, 8.568, 7.068], [6.824, 9.175, 11.013], [9.373, 3.019, 9.939], [7.244, 10.468, 6.398], [8.555, 5.945, 5.629], [9.135, 7.288, 6.348], [3.221, 4.095, 12.65], [5.205, 2.31, 9.174], [8.223, 7.359, 7.707], [0.26, 7.228, 6.526], [1.817, 6.752, 6.561], [8.934, 8.699, 5.547], [9.444, 8.08, 11.499], [1.622, 1.741, 22.769], [5.299, 5.364, 15.788], [4.217, 3.492, 21.684], [0.624, 8.712, 19.111], [9.465, 6.991, 21.661], [7.022, 3.619, 18.921], [3.1, 5.24, 21.389], [6.798, 7.43, 14.582], [8.346, 5.242, 21.376], [5.872, 1.792, 18.991], [5.588, 3.496, 23.158], [8.03, 10.486, 23.194], [6.882, 1.74, 22.78], [9.705, 10.384, 19.535], [4.218, 6.993, 21.681], [10.516, 5.321, 15.598], [9.463, 10.491, 21.66], [2.774, 3.489, 23.205], [7.028, 10.473, 19.198], [8.902, 5.066, 14.471], [4.271, 7.019, 15.784], [6.882, 5.241, 22.778], [10.832, 3.491, 23.136], [1.626, 5.239, 22.771], [2.018, 10.483, 15.729], [10.005, 3.313, 16.028], [3.843, 3.922, 15.279], [5.627, 1.748, 21.199], [5.628, 8.742, 21.197], [8.031, 6.992, 23.192], [2.773, 6.992, 23.198], [6.892, 5.676, 17.01], [8.346, 8.741, 21.373], [10.874, 1.745, 21.179], [1.911, 1.946, 17.391], [9.896, 1.594, 17.755], [10.875, 8.745, 21.181], [9.81, 10.553, 15.757], [1.694, 5.457, 17.28], [6.884, 8.739, 22.776], [7.702, 6.082, 13.452], [8.03, 3.492, 23.194], [1.626, 8.742, 22.769], [4.431, 7.091, 19.455], [4.215, 10.494, 21.68], [5.586, 10.494, 23.152], [4.474, 8.864, 17.5], [2.772, 10.492, 23.202], [8.537, 10.483, 17.806], [9.704, 6.985, 19.486], [8.65, 3.307, 17.72], [4.495, 10.493, 19.538], [10.833, 6.992, 23.135], [5.586, 6.993, 23.157], [9.506, 5.331, 17.555], [5.772, 8.847, 19.106], [1.775, 6.951, 19.385], [3.154, 6.973, 17.824], [4.537, 3.428, 19.556], [0.589, 5.289, 19.048], [9.464, 3.492, 21.661], [0.788, 1.8, 19.184], [3.099, 1.744, 21.386], [10.875, 5.24, 21.183], [9.714, 8.686, 17.593], [3.102, 8.745, 21.388], [5.625, 5.246, 21.198], [1.748, 10.488, 19.115], [10.83, 10.497, 23.134], [8.346, 1.741, 21.383], [1.846, 8.501, 17.391], [8.333, 7.056, 17.824], [5.44, 3.898, 12.437], [7.15, 8.823, 17.189], [4.891, 10.13, 14.797], [5.827, 5.258, 19.123], [1.783, 3.602, 19.3], [6.314, 0.172, 11.275], [4.483, 1.732, 17.565], [3.158, 0.168, 14.027], [2.44, 8.839, 13.572], [3.181, 10.592, 17.662], [6.064, 4.852, 14.023], [0.588, 1.601, 15.859], [7.008, 7.105, 19.244], [9.742, 3.485, 19.449], [3.207, 0.954, 12.2], [6.405, 2.307, 12.819], [1.481, 4.82, 14.405], [5.624, 8.626, 15.694], [3.29, 3.433, 17.9], [4.359, 5.166, 17.642], [0.551, 8.927, 15.83]]}, "run_times": ["melt and quench of 2 cells with the learned potential PET-MAD, 64 runs (165 atoms): 1,986 to 4,777 s each on 4 vCPUs (AMD EPYC, Intel Xeon).", "r²SCAN relaxation, 128 runs (165 atoms): 116 to 967 s each on 16 vCPUs (AMD EPYC, Intel Xeon).", "HSE06 single point, 4 runs (165 atoms): 430 to 681 s each on 16 vCPUs (AMD EPYC)."]}